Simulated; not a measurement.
{"property": "XPS core-level shifts at a defect", "host": "rutile SnO₂", "formula": "SnO2", "space_group": "P4_2/mnm", "defect": "an interstitial O", "symbol": "O_i(0)", "charge": 0, "series": ["Core-level shifts of the host's atoms around native defects in rutile SnO₂"], "method": "Every value is calculated by DFT, and not measured, in the plane-wave PAW program VASP 6.6.1. The cell has 120 sites, on a lattice from r²SCAN in our DFT code, with one mean-value k-point, a cutoff of 410 eV and the PAW files O and Sn_d. The start is the lowest state of this charge in an earlier search of many sites, shapes and spins, in r²SCAN and HSE06. Its relaxation is in the meta-GGA r²SCAN, as a closed shell. That state's bonds, charges and core levels are used to choose at most three atoms, within 5.5 Å of the defect. On that structure, r²SCAN, the screened hybrid HSE06 and the GGA PBEsol give each one's binding energy as the difference of two total energies (ΔSCF), without and with a whole core hole. Its electron leaves the cell, the valence electrons relax, and the atoms and the other core electrons are held. The hole has no spin, and there is no spin–orbit coupling. Such an energy holds a constant of the PAW file, so only its shift is given, from a reference in the same supercell. Our own code aligns each cell with the perfect one by its far atoms' core levels, and takes out the potential of a charged defect's images, as Kumagai and Oba's point charges (Phys. Rev. B 89, 195205) in the crystal's calculated static permittivity. Bader charges are from critic2, with the smooth valence density summed in the whole density's basins, so they can differ from all-electron ones. The warm-ups start from neutral atoms' density, which in a charged cell draws a harmless warning from VASP's mixer (BRMIX).", "definitions": "A positive shift is to a higher binding energy. It's that between two peaks of one sample, with one Fermi level, in the limit of few defects. A defect that moves the Fermi level also moves all the peaks together, which isn't counted. A charged defect's own potential is counted, with no screening by free carriers or by a nearby defect of the other sign. The initial-state part is from the Kohn–Sham core level in the ground state, and the screening part is the rest, which is negative where the electrons screen the hole better than at the reference. The final state is the one that an SCF with a closed shell reached, and there are no satellites, widths or intensities. Few atoms lie beside a dilute defect, so a shift doesn't show that its peak could be seen. A small v is a vacancy.", "lab_check": "This method missed its lab check, whose mark was a mean miss of 25%. On 36 shifts of a host's atom with one or two known bonds changed, r²SCAN's mean miss was 0.63 eV, or 56% of the measured shifts' mean size (59% in HSE06 and 52% in PBEsol). Of the 34 that were measured at 0.3 eV or more, it gave 33 the right sign and 1 almost no shift, but it gave the smaller shift of Si–H in silicon the wrong sign. All are lines of O, C, Si, Ge or As, so no metal's line was checked, and none was measured at a lone defect in a bulk crystal. They are of the same bond at a surface, at an interface or in a film, where its strain, screening and charge differ. Our shift was too large in 13 of the 14 where our defect was charged (mostly O–H), and too small in 15 of the 22 where it was neutral. On 6 shifts between two forms of a guest, mostly in heavily doped or implanted samples, r²SCAN's mean miss was 2.55 eV (89%), with every sign right. Most of that miss is from two shifts in SiO₂ between forms of opposite charge, which it made about 2.5 times too large.", "known_error": "In our tests in r²SCAN, a cell about twice as large moved 35 shifts at 16 charged defects by a mean 0.02 eV (1.5% of their mean size) and at most 0.08, and 12 shifts at 6 neutral ones by a mean 0.04 eV (6%) and at most 0.15, at a deep defect in silicon. A cutoff of 600 eV with harder PAW files for the light elements moved 20 shifts by a mean 0.01 eV (0.7%). Like atoms' core levels in the perfect cells differ by up to 0.04 eV, and mostly by under 0.01, so a shift of under 0.1 eV means little. Searching 47 defects again, with three times the random moves, found a state that was over 0.1 eV lower at 5 of their 154 stable charges (3%), all in oxides.", "lines": [{"line": "O 1s", "atom": "O1", "which": "part of the defect itself, on no site of O's own or sharing one", "neighbours_in_r²SCAN": "1 O at 1.50 Å and 2 Sn at 2.04 to 2.20 Å", "Bader_charge_in_r²SCAN_e": -0.71, "against": "the line of O in the perfect crystal", "shift_eV": {"r²SCAN": 1.51, "HSE06": 1.66, "PBEsol": 1.44}, "agreement_between_methods": "The three methods agree on the sign. They span 0.22 eV, or 14% of their mean size.", "parts_in_r²SCAN_eV": {"initial_state": 1.37, "screening": 0.14}, "alignment_and_images_included_in_r²SCAN_eV": 0.06, "reference_sites_in_r²SCAN": [{"neighbours": "3 Sn at 2.06 to 2.07 Å", "Bader_charge_e": -1.29}]}, {"line": "Sn 3d", "atom": "Sn4", "which": "the Sn whose bonds the defect changes most, or one of several such, which is on or near a site of its own, 2.2 Å from the nearest part of the defect", "neighbours_in_r²SCAN": "7 O at 2.01 to 2.20 Å", "Bader_charge_in_r²SCAN_e": 2.61, "against": "the line of Sn in the perfect crystal", "shift_eV": {"r²SCAN": 0.2, "HSE06": 0.21, "PBEsol": 0.16}, "agreement_between_methods": "The three methods agree on the sign. They span 0.05 eV, or 26% of their mean size.", "parts_in_r²SCAN_eV": {"initial_state": 0.19, "screening": 0.01}, "alignment_and_images_included_in_r²SCAN_eV": 0.06, "reference_sites_in_r²SCAN": [{"neighbours": "6 O at 2.06 to 2.07 Å", "Bader_charge_e": 2.58}]}, {"line": "O 1s", "atom": "O6", "which": "of the O at and around the defect, the one with the largest negative initial-state shift, which is on or near a site of its own, 2.6 Å from the nearest part of the defect", "neighbours_in_r²SCAN": "3 Sn at 2.05 to 2.10 Å and 1 O at 2.56 Å", "Bader_charge_in_r²SCAN_e": -1.27, "against": "the line of O in the perfect crystal", "shift_eV": {"r²SCAN": -0.19, "HSE06": -0.18, "PBEsol": -0.17}, "agreement_between_methods": "The three methods agree on the sign. They span 0.02 eV, or 11% of their mean size.", "parts_in_r²SCAN_eV": {"initial_state": -0.16, "screening": -0.03}, "alignment_and_images_included_in_r²SCAN_eV": 0.06, "reference_sites_in_r²SCAN": [{"neighbours": "3 Sn at 2.06 to 2.07 Å", "Bader_charge_e": -1.29}]}], "structure_in_r²SCAN": {"shape": "One O lies 0.76 Å from a 3-fold site of O, with 1 O at 1.50 Å and 2 Sn at 2.04 to 2.20 Å. Of the host's other atoms, these have drawn apart: Sn–O from 2.07 to 2.70 Å.", "largest_force_eV_per_Å": 0.04, "nearest_and_most_shifted_atoms": {"columns": "atom, x, y and z (Å from the defect's middle), Bader charge (e), and initial-state shift (eV; O 1s and Sn 3d) from its own site in the perfect crystal, or for one of the defect's own atoms from its reference", "rows": ["O1 0.000 0.000 0.000 -0.71 +1.37", "O2 -0.846 0.837 0.909 -0.71 +1.39", "Sn3 0.668 1.477 -1.238 +2.58 +0.04", "Sn4 -1.883 -1.037 0.456 +2.61 +0.19", "O5 2.159 0.040 -1.210 -1.28 -0.12", "O6 -1.017 -2.040 -1.173 -1.27 -0.16", "Sn7 0.627 1.511 2.151 +2.58 +0.05", "O8 1.475 2.325 0.458 -1.28 +0.23", "O9 -0.326 0.488 -2.778 -1.29 -0.06", "O10 2.007 -0.011 2.053 -1.28 +0.11", "O11 1.506 -2.407 0.434 -1.28 +0.06", "O12 -0.883 -1.868 2.043 -1.28 +0.13", "O13 -2.719 -0.039 -1.131 -1.28 +0.12", "Sn14 2.940 -0.935 0.438 +2.58 +0.06", "O15 -0.864 2.845 -1.139 -1.28 +0.11", "Sn16 -1.800 -0.966 -2.742 +2.57 +0.03", "O17 -2.887 -0.175 2.087 -1.27 -0.15", "O18 1.523 2.384 -2.819 -1.28 +0.15", "O19 1.534 2.367 3.731 -1.28 +0.16"]}, "primitive_cell_Å": ["0.0000 0.0000 3.2007", "4.7596 0.0000 0.0000", "0.0000 4.7596 0.0000"], "supercell_matrix": [[-2, 2, -1], [2, -1, -2], [-2, -2, 1]], "nearest_image_Å": 12.4}, "run_times": ["r²SCAN relaxation in VASP, with core levels and a triplet's single point (121 atoms): 2,013 s on 16 vCPUs (Intel Xeon).", "r²SCAN relaxation of the perfect cell in VASP, with core levels (120 atoms): 275 s on 16 vCPUs (AMD EPYC).", "r²SCAN single point in VASP, and its Bader charges in critic2, 2 runs (120 to 121 atoms): 169 to 232 s each on 16 vCPUs (AMD EPYC, Intel Xeon).", "r²SCAN single points without a core hole and with each, in VASP, from a semilocal warm-up, 3 runs (120 to 121 atoms): 376 to 591 s each on 16 vCPUs (AMD EPYC).", "HSE06 single point without a core hole, in VASP, from a semilocal warm-up, 2 runs (120 to 121 atoms): 693 to 790 s each on 16 vCPUs (AMD EPYC).", "HSE06 single point with a core hole, in VASP, from a semilocal warm-up, 5 runs (120 to 121 atoms): 689 to 1,626 s each on 16 vCPUs (AMD EPYC, Intel Xeon).", "PBEsol single points without a core hole and with each, in VASP, from a semilocal warm-up, 3 runs (120 to 121 atoms): 220 to 502 s each on 16 vCPUs (AMD EPYC).", "PBEsol single point without a core hole, in VASP, from a semilocal warm-up (120 atoms): 95 s on 16 vCPUs (Intel Xeon)."]}